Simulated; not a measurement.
{"formula": "Ca2PbCoCl8", "space_group": "P2/m", "property": "refractive index and optical absorption", "method": {"name": "r²SCAN+U+rVV10 by independent particles, moved to HSE06's gap, without excitons, local fields, phonons or spin–orbit coupling", "program": "dft", "known_error": "We have no test on magnets, and in our tests on 54 other crystals with direct gaps over 1.2 eV, it missed the refractive index measured below the gap by 3% on average."}, "notes": ["In a magnet one shift for all transitions is crude, and those within an ion's own shell, which colour many such crystals, are missing. If p, d or f levels of Pb form a band edge, spin–orbit coupling mixes them, which can brighten a weak or forbidden transition, though not one that parity forbids, and can shrink the spread between polarisations.", "The onsets share the error of HSE06's gap. In our tests on 44 magnetic insulators of 3d metals, HSE06 missed the measured gap, mostly an edge of absorption, by 0.7 eV on average, and was usually too wide.", "The remaining notes are on the crystal's structure and ground state.", "In our tests on five chlorides and bromides, the gap in r²SCAN with a U was up to 1.5 eV too narrow.", "r²SCAN+U+rVV10 can choose the wrong magnetic order, or give one to a crystal that really has none."], "caution": "Some of these results are doubtful; see the notes after them.", "structure": {"cell": {"a": 6.048, "b": 8.198, "c": 6.366, "beta": 90.4}, "sites": [["Ca", "2i", 0, 0.2635, 0], ["Pb", "1g", 0.5, 0, 0.5], ["Co", "1h", 0.5, 0.5, 0.5], ["Cl", "2m", 0.2334, 0, 0.8634], ["Cl", "2n", 0.2565, 0.5, 0.8222], ["Cl", "4o", 0.269, 0.2841, 0.3463]], "relaxed_in": "r²SCAN+U+rVV10 (U = 2.3 eV on Co)", "starting_structure": "a calculated one from the Alexandria database"}, "values": {"refractive_index_at_long_wavelengths": 1.82, "electronic_permittivity": 3.31, "refractive_index_at_589_nm": 1.86, "refractive_index_at_589_nm_by_polarisation": {"at 38° from a": 1.82, "at 37° from c": 1.85, "along b": 1.89}, "birefringence_at_long_wavelengths": 0.067, "birefringence_at_589_nm": 0.074, "abbe_number": 32, "onset_of_direct_absorption_at_1_per_μm_eV": 3.98, "onset_above_band_gap_eV": 0.11, "onset_of_direct_absorption_at_10_per_μm_eV": 5.7, "direct_absorption_at_589_nm_per_μm": 0, "efficiency_of_an_ideal_solar_cell_0.5_μm_thick_by_direct_absorption_percent": 0.1}, "ground_state": {"method": "r²SCAN+U+rVV10", "program": "dft", "energy_above_hull_meV_per_atom": 57, "magnetic_order": "antiferromagnetic"}, "notes_on_the_results": {"notes": ["Every transition is moved up by 0.97 eV, which makes the least direct gap 3.87 eV, as in HSE06. That is also its band gap.", "The transition across r²SCAN+U+rVV10's least direct gap is weak: its Kane energy 2|p|²/m is 0.11 eV, as a mean over polarisations. The first transition at that point whose mean Kane energy is 1 eV or more lies 1.81 eV higher.", "Some polarisation reaches 1 per μm at 3.89 eV, but from 4.30 to 4.56 eV none does, and only at 4.65 eV do they all. The first polarisation lies along b and the last along b, 0° apart. In between, the strongest absorption falls back to 0.01 per μm, at 4.39 eV.", "Up to 11 eV, the mean ε₂, smoothed by 0.1 eV, has peaks of 3.1 at 6.2 eV and 3.9 at 8.0 eV.", "A weaker band lies below the main absorption, and the onset at 1 per μm may be either's."]}, "run_times": {"this_property": ["HSE06 single point with band energies (24 atoms, 12 k-points, bands at 3 k-points, spin-polarised): 35 s on 16 vCPUs (AMD EPYC).", "r²SCAN+U+rVV10 single point with independent-particle optics (24 atoms, 63 k-points, 251 bands, k·p interpolation between the k-points, spin-polarised): 2.9 min on 16 vCPUs (Intel Xeon).", "r²SCAN+U+rVV10 single point with independent-particle optics (24 atoms, 63 k-points, 1 k-point for the optics, 80 empty bands, spin-polarised): 40 s on 16 vCPUs (AMD EPYC).", "Together these used 67 vCPU-minutes."]}}